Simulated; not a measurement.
{"formula": "CeScS3", "space_group": "Pnma", "property": "electric field gradients and quadrupole couplings", "method": {"name": "r²SCAN", "program": "dft", "known_error": "In our tests on 74 crystals, none a known magnet or with a U, 83 quadrupole couplings lay typically 10% from the measured ones, but small ones can be far off, and in four salts with nearly degenerate d orbitals Fe's Mössbauer splittings were mostly 1.6 to 3 times too large."}, "notes": ["The gradients are for atoms at rest. Vzz is the tensor's principal value of largest size. A coupling is the size of eQVzz/h, for the isotope's tabulated quadrupole moment Q (Stone, IAEA, INDC(NDS)-0833, 2021). A site's number counts its element's sites in the structure's order.", "Spin–orbit coupling is left out, which can move the gradients at and beside Ce. In our tests it moved some heavy elements' by next to nothing, and Bi's in Bi₂Se₃ by over half.", "The gradients are those of the magnetic state, whose order, uneven filling of the orbitals or slight distortion can give a site a gradient or an asymmetry that the structure's symmetry forbids. Where it makes a site's atoms differ, the largest is given. An NQR line leaves out the hyperfine field of that order, which would split it.", "The remaining notes are on the crystal's structure and ground state.", "r²SCAN leaves the 4f electron of trivalent Ce at the Fermi level, which can make an insulator a metal. A partly filled 4f shell has several states in r²SCAN, and a calculation can end in one that is up to 0.1 eV per atom above the lowest.", "r²SCAN can choose the wrong magnetic order, or give one to a crystal that really has none."], "caution": "The crystal's structure or ground state is in some doubt; see the notes after the results.", "structure": {"cell": {"a": 7.184, "b": 9.58, "c": 6.533}, "sites": [["Ce", "4c", 0.0964, 0.25, 0.4659], ["Sc", "4a", 0, 0, 0], ["S", "4c", 0.4636, 0.25, 0.6245], ["S", "8d", 0.188, 0.5605, 0.6796]], "relaxed_in": "r²SCAN", "starting_structure": "a calculated one from the Materials Project"}, "values": {"sites": {"Ce": {"Vzz_1e21_V_per_m2": null}, "Sc": {"Vzz_1e21_V_per_m2": 1.44, "asymmetry": 0.33, "Vzz_axis": "at 90° to its shortest bond (to S)", "isotope": "45Sc", "quadrupole_coupling_size_MHz": 7.65, "highest_NQR_line_MHz": 1.62}, "S1": {"Vzz_1e21_V_per_m2": -1.45, "asymmetry": 0.24, "isotope": "33S", "quadrupole_coupling_size_MHz": 2.43, "highest_NQR_line_MHz": 1.23}, "S2": {"Vzz_1e21_V_per_m2": -2.75, "asymmetry": 0.32, "isotope": "33S", "quadrupole_coupling_size_MHz": 4.61, "highest_NQR_line_MHz": 2.35}}}, "ground_state": {"method": "r²SCAN", "program": "dft", "energy_above_hull_meV_per_atom": 0, "magnetic_order": "antiferromagnetic", "kind_of_order_is_decided_in_this_method": false}, "notes_on_the_results": {"notes": ["In 10²¹ V/m², Vzz comes out as −8.94 (asymmetry 0.38) at Ce. That isn't given as a value, since the f shell may be partly filled, and this calculation can't be relied on for which of its orbitals are filled.", "The remaining notes are on the crystal's structure and ground state.", "The magnetic order is undecided, since the lowest states are too close to rank with confidence.", "The gap depends on the order: in r²SCAN and on the same k-points, another state, with a net moment of 0.5 μB per formula unit, has a gap that is 0.12 eV narrower.", "Beside the open 4f shell of trivalent Ce, the gap in r²SCAN usually opens at the 4f levels, and one of this size was typically a third of HSE06's in our tests."]}, "run_times": {"this_property": ["r²SCAN single point with electric field gradients (20 atoms, 96 k-points, spin-polarised): 1.9 min on 16 vCPUs (AMD EPYC)."]}}